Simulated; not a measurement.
{"film": "amorphous In–Ga–Zn oxide (In:Ga:Zn = 2:1:3)", "defect": "an oxygen vacancy", "method": "Plane-wave PAW DFT in VASP 6.6.1, with the potentials In_d, Ga_d_GW, Zn, O and H, at 450 eV, in a periodic amorphous cell of about 72 metal atoms, made self-consistent at the one k-point (¼, ¼, ¼). Each run begins with a rough one in PBEsol, which in a charged cell gives a BRMIX warning, as it starts from neutral atoms. Every run is a single point at a structure that r²SCAN relaxed in our DFT code, in a cell that a learned potential had quenched. A defect's structure is a minimum from a search about one site. It needn't be the lowest there, nor its charge the stable one. The cell has one defect for about 100 O, and a uniform background cancels any charge. Its O are matched to the perfect film's by the least movement, which also names any vacant site, and a distance from the defect is from the nearest of that site and its H. r²SCAN and LAK are meta-GGAs, and HSE06 is a screened hybrid. A hyperfine coupling, as ESR or ENDOR sees it, is between the cell's one unpaired electron and a nucleus, with the atoms at rest, scalar relativity and no spin–orbit coupling. It has an isotropic (Fermi contact) part and a dipolar one, and its principal values include both. The core's polarisation is included for O, and left out for the metals. The nuclear g-factors are 5.586 for ¹H, −0.758 for ¹⁷O, 1.231 for ¹¹⁵In, 1.344 for ⁶⁹Ga and 0.350 for ⁶⁷Zn, from PySCF's table. An atom's spin is that within its own sphere, so the atoms' spins add up to less than one, and H's small sphere holds only about 37% of a neutral H atom's. The spread is the share of the atoms over which the spin lies, by the participation ratio of their spins' sizes. The pattern's standard deviation is that in field of all the ESR lines together, resolved splittings included, from the couplings of all the cell's In, Ga and H, taken as those isotopes, over all directions, at a g of 2 and in a much greater field. It isn't one line's width, and where one nucleus gives most of it, ESR may see separate lines. In, Ga and Zn count as bonded to O within 2.65, 2.35 and 2.5 Å, and to H within 2.45, 2.2 and 2.25, and H to O within 1.3.", "film's_making": "The film is modelled by 7 cubic, periodic and stoichiometric cells of 162 atoms, with no surface and no hydrogen of their own. A learned potential cooled each from a melt, at 10 K/ps from 1,900 to 700 K, at no pressure. 3 more of this film's cells were dropped for beginning to crystallise. r²SCAN relaxed the cells to zero pressure, though a cube keeps a shear stress of about 1 GPa, and aged them: it put a vacancy (neutral, and +2) or a proton at each O, or a hydride beside each metal atom, relaxed, undid that and relaxed again, and kept any form that was over 0.04 eV lower with no O–O or metal–metal bond. A wider search can still find lower ones. A sputtered or ALD film isn't made so, and its structure may differ.", "known_errors": "Such a form is almost never the stable one, and many sites have none. Of about 2,100, 99% lay over the mean of the two neighbouring charges in HSE06, and a neutral H atom by 1.7 to 3.2 eV. In eight small radicals in r²SCAN, each element's largest principal values were on average within 3% of those of PySCF with all electrons. In another, whose spin lies in a p orbital of O, r²SCAN's isotropic part there was 50% too large, and HSE06's 4%. At a Zn with spin in its d shell, the core's term that is left out can exceed the isotropic coupling. In six defects' cells in r²SCAN, four k-points moved the largest isotropic coupling by at most 3%, though in three the gap closed, so a larger cell, which wasn't tried, might not hold the electron so. LAK's and HSE06's values are at r²SCAN's structure, and would differ at their own. No second code has repeated a film.", "lab_check": "Against the largest principal values at ten nuclei, of interstitial Zn in ZnSe, H in CaF₂, muonium in MgO and the radicals ZnH, GaO and InO, HSE06's median miss was 5%, with eight within 30%, which passes our bars of 15% and three quarters. r²SCAN's was 5%, and LAK's 6%. But the only Ga and In among them, in GaO and InO, were 46 and 68% too small in HSE06, 30 and 44% in r²SCAN, and 10 and 12% in LAK. We found no measured coupling of a vacancy, or in a film.", "series": "Hyperfine couplings: oxygen vacancies in amorphous In–Ga–Zn oxide (In:Ga:Zn = 2:1:3)", "cell": {"name": "cell 1, site 143", "atoms_with_no_defect": "In24 Ga12 Zn36 O90", "side_Å": 12.56, "film's_density_g/cm³": 6.06}, "charge": "+1", "metals_about_the_vacant_site_in_the_perfect_film": "InZn2", "atoms_within_4_Å_of_the_defect_or_described_below,_by_their_numbers_in_this_cell,_xyz_in_Å": "the vacant site: 0.00 0.00 0.00; In 17: -0.55 0.57 -1.15; Zn 50: 0.40 -2.28 0.82; O 72: -1.37 -1.03 -2.17; O 159: 0.42 -1.29 2.43; Zn 37: 2.14 -1.50 -1.04; O 122: -1.53 2.34 -0.54; O 99: 0.62 -2.71 -1.04; In 22: -1.55 2.03 1.53; O 160: 0.69 1.55 -2.51; Zn 70: 1.11 0.53 2.94; O 126: -1.59 -2.57 1.02; O 75: 0.69 2.27 2.18; O 114: -1.42 0.60 2.97; In 0: -2.65 -2.20 -0.86; O 85: 2.54 -2.44 0.63; In 11: -2.00 -1.36 2.67; Zn 64: 2.16 2.72 1.01; O 113: -3.60 -0.30 -0.51; Zn 46: -0.16 -2.55 -2.79; O 103: 3.01 0.24 2.39; O 83: 3.42 -0.48 -1.89; Zn 47: -2.51 4.07 -0.89; In 2: 0.73 -2.25 4.27", "electrons": "one more than O²⁻, OH⁻, H⁻ and H₂ need", "spin's_spread": {"r²SCAN": 0.039, "LAK": 0.038, "HSE06": 0.032}, "atom_with_the_most_spin_in_its_sphere": {"r²SCAN": "In 17", "LAK": "In 17", "HSE06": "In 17"}, "nuclei,_which_are_any_H_and_the_atoms_with_the_most_spin_or_contact_density": [{"nucleus": "¹¹⁵In of atom 17", "neighbours": "O at 2.07, 2.09 and 2.12 Å; nearest metal In at 3.22 Å", "from_the_defect_Å": 1.4, "in_the_perfect_film": "O at 2.10, 2.13, 2.15, 2.17, 2.39 and 2.44 Å; nearest metal Zn at 2.95 Å", "moved_from_there_Å": 0.92, "spin_in_s,_p_and_d": {"r²SCAN": "0.126 0.088 0.004", "LAK": "0.136 0.094 0.000", "HSE06": "0.149 0.086 0.007"}, "isotropic_coupling_MHz": {"r²SCAN": 3969, "LAK": 4194, "HSE06": 4217}, "principal_values_MHz": {"r²SCAN": [3875, 3878, 4153], "LAK": [4094, 4095, 4394], "HSE06": [4118, 4120, 4413]}}, {"nucleus": "¹⁷O of atom 72", "neighbours_(and_how_many_O_each_metal_has)": "Zn at 2.04 Å (5 O), In at 2.07 Å (3 O), In at 2.18 Å (6 O), In at 2.27 Å (6 O)", "from_the_defect_Å": 2.77, "in_the_perfect_film": "Zn at 1.98 Å (4 O), In at 2.13 Å (6 O), In at 2.16 Å (6 O), In at 2.25 Å (6 O)", "moved_from_there_Å": 0.44, "spin_in_s,_p_and_d": {"r²SCAN": "0.005 0.077 0.000", "LAK": "0.005 0.078 0.000", "HSE06": "0.006 0.077 0.000"}, "isotropic_coupling_MHz": {"r²SCAN": -42.6, "LAK": -46.4, "HSE06": -44.9}, "principal_values_MHz": {"r²SCAN": [-27.1, -27.9, -73.0], "LAK": [-31.6, -32.6, -75.0], "HSE06": [-29.1, -30.0, -75.7]}}, {"nucleus": "¹⁷O of atom 122", "neighbours_(and_how_many_O_each_metal_has)": "Zn at 2.01 Å (4 O), In at 2.10 Å (5 O), In at 2.12 Å (3 O)", "from_the_defect_Å": 2.85, "in_the_perfect_film": "Zn at 2.00 Å (4 O), In at 2.10 Å (6 O), In at 2.13 Å (5 O), In at 2.46 Å (6 O)", "moved_from_there_Å": 0.24, "spin_in_s,_p_and_d": {"r²SCAN": "0.007 0.065 0.000", "LAK": "0.007 0.069 0.000", "HSE06": "0.008 0.066 0.000"}, "isotropic_coupling_MHz": {"r²SCAN": -67.0, "LAK": -67.9, "HSE06": -70.7}, "principal_values_MHz": {"r²SCAN": [-54.1, -54.6, -92.5], "LAK": [-55.4, -56.0, -92.2], "HSE06": [-57.1, -57.6, -97.3]}}, {"nucleus": "⁶⁷Zn of atom 47", "neighbours": "O at 1.93, 1.93, 1.98 and 2.01 Å; nearest metal Zn at 2.84 Å", "from_the_defect_Å": 4.86, "in_the_perfect_film": "O at 1.91, 1.94, 1.97 and 2.00 Å; nearest metal Zn at 2.98 Å", "moved_from_there_Å": 0.19, "spin_in_s,_p_and_d": {"r²SCAN": "0.004 0.006 0.004", "LAK": "0.004 0.005 0.004", "HSE06": "0.004 0.006 0.002"}, "isotropic_coupling_MHz": {"r²SCAN": 18.8, "LAK": 17.5, "HSE06": 17.8}, "principal_values_MHz": {"r²SCAN": [17.2, 17.5, 21.7], "LAK": [16.0, 16.2, 20.5], "HSE06": [16.4, 16.5, 20.4]}}, {"nucleus": "⁶⁷Zn of atom 50", "neighbours": "O at 1.89, 1.92, 2.02 and 2.16 Å; nearest metal Zn at 2.66 Å", "from_the_defect_Å": 2.46, "in_the_perfect_film": "O at 1.92, 1.97, 2.10, 2.10 and 2.19 Å; nearest metal Zn at 2.98 Å", "moved_from_there_Å": 0.37, "spin_in_s,_p_and_d": {"r²SCAN": "-0.002 0.000 0.007", "LAK": "-0.002 -0.001 0.007", "HSE06": "-0.001 0.000 0.005"}, "isotropic_coupling_MHz": {"r²SCAN": -8.4, "LAK": -10.2, "HSE06": -6.8}, "principal_values_MHz": {"r²SCAN": [-6.8, -8.2, -10.1], "LAK": [-8.6, -10.1, -12.0], "HSE06": [-5.2, -6.8, -8.2]}}, {"nucleus": "¹¹⁵In of atom 2", "neighbours": "O at 2.10, 2.15, 2.16, 2.24, 2.25 and 2.61 Å; nearest metal Zn at 3.07 Å", "from_the_defect_Å": 4.89, "in_the_perfect_film": "O at 2.08, 2.14, 2.20, 2.21, 2.25 and 2.43 Å; nearest metal Zn at 3.05 Å", "moved_from_there_Å": 0.05, "spin_in_s,_p_and_d": {"r²SCAN": "0.002 0.001 0.000", "LAK": "0.002 0.001 0.000", "HSE06": "0.002 0.001 0.000"}, "isotropic_coupling_MHz": {"r²SCAN": 50.3, "LAK": 42.5, "HSE06": 44.1}, "principal_values_MHz": {"r²SCAN": [49.3, 49.5, 52.0], "LAK": [41.3, 41.5, 44.6], "HSE06": [43.3, 43.4, 45.8]}}], "ESR_pattern's_standard_deviation_mT": {"whole": {"r²SCAN": 407.5, "LAK": 430.7, "HSE06": 433.0}, "without_the_nucleus_that_adds_most": {"r²SCAN": 7.5, "LAK": 7.1, "HSE06": 6.5}}, "run_times": ["r²SCAN single point with spin, and hyperfine couplings, in VASP (161 atoms): 2,080 s on 16 vCPUs (AMD EPYC).", "LAK single point with spin, and hyperfine couplings, in VASP (161 atoms): 2,854 s on 16 vCPUs (AMD EPYC).", "HSE06 single point with spin, and hyperfine couplings, in VASP (161 atoms): 2,775 s on 32 vCPUs (Intel Xeon)."]}